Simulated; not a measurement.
{"formula": "Tl3OBr", "space_group": "P6_3/mmc", "property": "orbital make-up of the electronic states", "method": {"name": "r²SCAN+rVV10, with Löwdin's projections of the states", "program": "our DFT code", "known_error": "In our tests on 61 crystals, our DFT code and VASP agreed within 0.05 eV on a centre and 1 point on a share nine times in ten, but another choice of orbitals often changes a share by 10 to 60% of itself, and typically moves a centre by 0.1 eV, or by 0.3 for an early metal's d and 0.7 for a metal's p."}, "notes": ["Our DFT code projects the states on free atoms' orbitals, made orthogonal by Löwdin's method, and our own script averages over energy, so counts and shares are approximate.", "A shell's centre is the mean energy of the middle 80% of its filled states, over all its element's atoms, and its marks are the means around their 10% and 90% points. Its count includes its share of the bonds, so a formally empty shell has one too.", "What a shell has below the lowest energy that is counted, as in the 2s bands of N, O and F, is left out, so its count can be short.", "Energies are from the valence-band top, and states are counted down to −12 eV, or −17 for Tl 6s. A shell may have gaps between its marks, so its centre is a mean and needn't be a level. Weight in a distant band can pull a mark far out, and the centre too.", "The shares of the highest filled and the lowest empty state are means over any states that are degenerate with them. Those within 0.3 eV can differ, since a flatter band nearby can outweigh that state.", "The rest of the states lies in shells that aren't named, such as most elements' outer s, or in no orbital, as between the atoms.", "These states are calculated without spin–orbit coupling, which would split Br 4p and Tl 6p.", "The remaining notes are on the crystal's structure and ground state.", "The gap in r²SCAN+rVV10 is typically 20 to 30% too narrow, by our tests.", "With spin–orbit coupling a gap in r²SCAN+rVV10 is usually too narrow, so it needn't be nearer the real one than the gap without."], "values": {"filled_shells": {"Tl 6s": {"electrons_per_atom": 1.7, "centre_eV": -4.21, "lower_mark_eV": -6.2, "upper_mark_eV": -0.8}, "Tl 6p": {"electrons_per_atom": 0.8, "centre_eV": -3.32, "lower_mark_eV": -6.2, "upper_mark_eV": -0.9}, "O 2p": {"electrons_per_atom": 4.9, "centre_eV": -2.22, "lower_mark_eV": -5.6, "upper_mark_eV": -0.7}, "Br 4p": {"electrons_per_atom": 5.3, "centre_eV": -2.48, "lower_mark_eV": -3.9, "upper_mark_eV": -1.4}}, "shares_within_0.3_eV_of_the_valence_band_top_percent": {"O 2p": 43, "Tl 6s": 34, "Tl 6p": 11, "Br 4p": 10, "the rest": 1}, "shares_within_0.3_eV_of_the_conduction_band_bottom_percent": {"Tl 6p": 78, "O 2p": 6, "Tl 6s": 4, "Br 4p": 2, "the rest": 11}, "shares_of_the_highest_filled_state_percent": {"O 2p": 42, "Tl 6s": 36, "Br 4p": 14, "Tl 6p": 8, "the rest": 1}, "shares_of_the_lowest_empty_state_percent": {"Tl 6p": 84, "Tl 6s": 4, "the rest": 12}}, "structure": {"cell": {"a": 6.972, "c": 6.297}, "sites": [["Tl", "6h", 0.8357, 0.6714, 0.25], ["O", "2a", 0, 0, 0], ["Br", "2c", "1/3", "2/3", 0.25]], "relaxed_in": "r²SCAN+rVV10", "starting_structure": "a calculated one, made by putting other elements into a structure from the Materials Project or the Crystallography Open Database and relaxing it with the learned potential PET-OMat"}, "ground_state": {"method": "r²SCAN+rVV10", "program": "our DFT code", "energy_above_hull_meV_per_atom": 10, "magnetic_order": "none"}, "run_times": {"this_property": ["Our DFT code, r²SCAN+rVV10 single point with density of states (10 atoms, 4×4×4 k-mesh, 9×9×9 k-mesh for the density of states): 14 s on 16 vCPUs (Intel Xeon)."]}}